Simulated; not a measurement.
{"formula": "Ga5P3Se3", "space_group": "Pmm2", "property": "point defect", "of": {"defect": "C on P's site", "site": ["P", "1c", 0.5, 0, 0.7516]}, "method": {"name": "HSE06 supercell at one k-point, with the atoms held where r²SCAN left them after a search in PBEsol, and corrected for its size", "program": "VASP 6.6.1, with our DFT code for the band gap and the permittivities, and pydefect 0.10.1 for the correction"}, "notes": ["Charges from +1 to −1 were calculated, in a supercell of 55 atoms whose images lie 9.5 Å apart. There, at one mean-value k-point, away from Γ, VASP relaxed nine defect structures with PBEsol, and then, with r²SCAN, the best at each charge that the defect held. A relaxation stops, often at its first step in the second functional, once it is predicted to gain under 4 meV more in the first or 8 meV in the second, and that gain is counted. One that runs out of steps may have up to 50 meV left. The size correction (after Kumagai and Oba) uses a static permittivity of 10.4 to 11.9 by axis. Of two sites it is on the one that is lowest at a charge of −1, by 0.10 eV in PBEsol. Its other charges were started only there, and on another site its levels may differ.", "Only the nearest neighbours are listed, so longer bonds may be left out.", "A shallow level's depth isn't the hybrid's own, since the model takes its mass and permittivity from the study in r²SCAN."], "caution": "Some of these results are doubtful; see the notes after them.", "structure": {"cell": {"a": 3.86, "b": 11.578, "c": 5.509}, "sites": [["Ga", "1a", 0, 0, 0], ["Ga", "2g", 0, 0.3365, 0.0084], ["Ga", "2h", 0.5, 0.1632, 0.4969], ["P", "1c", 0.5, 0, 0.7516], ["P", "2g", 0, 0.1667, 0.2493], ["Se", "1b", 0, 0.5, 0.2591], ["Se", "2h", 0.5, 0.3412, 0.7306]], "relaxed_in": "r²SCAN", "starting_structure": "a calculated one, made by putting other elements into a structure from the Materials Project or the Crystallography Open Database and relaxing it with the learned potential PET-OMat"}, "values": {"host_band_gap_eV": 1.59, "stable_charges": [0, -1], "transition_levels": [{"charges": "0/-1", "above_valence_band_eV": 0.08, "below_conduction_band_eV": 1.51, "kind": "shallow acceptor"}]}, "ground_state": {"method": "r²SCAN", "program": "our DFT code", "energy_above_hull_meV_per_atom": 6, "magnetic_order": "none"}, "notes_on_the_results": {"notes": ["VASP then ran HSE06 on two of the defect's structures and on the perfect cell, with the atoms held. Those are the states that were stable in r²SCAN or might become so, and the hybrid hasn't tested any other charge. The valence-band top is the perfect cell's highest level, moved by r²SCAN's step from its k-point to the true top, and the gap of 1.6 eV is HSE06's by our DFT code.", "As the Fermi level rises through the gap, the defect's charge goes from 0 to −1. (0/−1) is shallow: no deeper state of its hole was found, and a hydrogen-like model with a calculated band mass of 0.74 free-electron masses binds it by roughly 0.084 eV. No positive state was found to be stable in the gap.", "Counting from the valence-band top, the study from r²SCAN's energies, in the same gap, has (0/−1) shallow, about 0.084 eV from the valence-band top by a hydrogen-like model.", "At a charge of −1, it has 4 Ga at 2.03 Å, where P had 4 Ga at 2.36 Å.", "In HSE06 some of the charge is in a band at a charge of 0, so that state is left out.", "These further numbers aren't settled. A state at a charge of 0 isn't counted, since some of the charge is in a band. If it is counted, then by HSE06's own states, at 0 and −1, (0/−1) lies 0.14 eV above the valence-band top. The energy of so spread a hole depends on the cell. At its one k-point, the perfect crystal's highest filled level lies 0.10 eV below the valence-band top, and the hole gains up to 0.11 eV by exchange with itself.", "The remaining notes are on the crystal's structure and ground state.", "At its size, the gap in r²SCAN is typically 20 to 40% too narrow, by our tests, and can be under half the real one."], "on_the_method": {"known_error": "Only two deep acceptors' levels were checked, which were 0.06 and 0.13 eV deeper than measured."}}, "run_times": {"this_property": ["Our DFT code, r²SCAN single point (11 atoms, 32 k-points): 10 s on 4 vCPUs (AMD EPYC).", "Our DFT code, HSE06 single point with band energies (11 atoms, 64 k-points, bands at 4 k-points): 1.8 min on 16 vCPUs (AMD EPYC).", "Our DFT code, r²SCAN single point with band energies (11 atoms, 72 k-points, bands at 4 k-points): 13 s on 4 vCPUs (AMD EPYC).", "Our DFT code, r²SCAN DFPT Γ-point phonons, permittivity and Born charges with their ground state (11 atoms, 100 k-points, 384-point k-mesh for the density and further k-points of its own for the field's response): 87 s on 16 vCPUs (AMD EPYC).", "pydefect, finite-size charge corrections, 9 runs: 2 to 3 s each on 4 vCPUs (AMD EPYC), summing to 19 s.", "Its runs, timed or not, include those on the perfect crystal, and the semilocal search for the defect's structures."]}}